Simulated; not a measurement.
{"formula": "Ba2HIO6", "space_group": "Cm", "property": "Bader charges", "method": {"name": "r²SCAN, with Bader's analysis of the density", "program": "our DFT code", "known_error": "In our tests on over 100 crystals, our DFT code's and VASP's mean charges of an element differed by 0.01 e in the median, and by about 0.3 e at most, in perchlorates, where our DFT code's match a calculation with all the electrons."}, "notes": ["A Bader charge is not an oxidation state: in a salt it's usually smaller, and in an alloy it also counts how the atoms share the space.", "Our own script averages the atoms' charges, and gives any maximum of the density on a bond between two like atoms of a non-metal or metalloid to those atoms.", "The values leave out spin–orbit coupling.", "The remaining notes are on the crystal's structure and ground state.", "The gap in r²SCAN is typically 20 to 30% too narrow, by our tests."], "values": {"mean_charges_e": {"Ba": 1.65, "H": 0.59, "I": 3.53, "O": -1.24}, "mean_basin_volumes_Å3": {"Ba": 23.4, "H": 2.3, "I": 8.5, "O": 15.0}}, "structure": {"cell": {"a": 7.99, "b": 8.792, "c": 5.618, "beta": 131.55}, "sites": [["Ba", "4b", 0, 0.2373, 0], ["H", "2a", 0.2187, 0, 0.6111], ["I", "2a", 0.4989, 0, 0.4946], ["O", "2a", 0.2037, 0, 0.4246], ["O", "2a", 0.2894, 0, 0.048], ["O", "2a", 0.6564, 0, 0.9266], ["O", "2a", 0.748, 0, 0.541], ["O", "4b", 0.4804, 0.2125, 0.4869]], "relaxed_in": "r²SCAN", "starting_structure": "a calculated one from the Alexandria database"}, "ground_state": {"method": "r²SCAN", "program": "our DFT code", "energy_above_hull_meV_per_atom": 1, "magnetic_order": "none"}, "run_times": {"this_property": ["Our DFT code, r²SCAN single point with Bader charges (10 atoms, 252 k-points): 37 s on 4 vCPUs (Intel Xeon)."]}}